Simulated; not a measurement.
{"formula": "Ag3NSeO3", "space_group": "R3c", "property": "elastic stiffness", "method": {"name": "r²SCAN, from the stresses under strains of about 1% with the atoms relaxed, at 0 K", "program": "dft", "known_error": "In our tests of r²SCAN on semiconductors and insulators without moments, the bulk modulus was typically 6% from the measured one (167 crystals), and the shear modulus 4%, mostly too high (57)."}, "notes": ["The constants are the independent ones, in Voigt's notation, with x along a and y in the plane of a and b.", "The first three moduli are a polycrystal's, as Hill's means of Reuss's and Voigt's bounds, and they give the sound speeds and the Debye temperature. The hydrostatic bulk modulus is a single crystal's, in the limit of zero pressure. The minimum conductivity is Cahill's estimate of what vibrations alone would carry in the same solid fully disordered, at high temperature, and isn't the crystal's.", "An elastically stable crystal can still have unstable vibrations.", "The remaining notes are on the crystal's structure and ground state.", "r²SCAN puts Cu's and Ag's filled d levels too high, so such a compound's gap is typically 0.8 to 1.5 eV too narrow, and can close."], "caution": "Some of these results are doubtful; see the notes after them.", "values": {"bulk_modulus_GPa": 54.5, "shear_modulus_GPa": 10.6, "young_modulus_GPa": 29.9, "poisson_ratio": 0.41, "elastically_stable": true, "elastic_constants_GPa": {"C11": 80.4, "C12": 51.8, "C13": 42.1, "C33": 64.8, "C44": 10.4, "C14": 7.6}, "density_g_per_cm3": 6.46, "hydrostatic_bulk_modulus_GPa": 53.7, "bulk_modulus_bounds_GPa": [53.7, 55.3], "shear_modulus_bounds_GPa": [8.2, 13.0], "universal_anisotropy_index": 2.9, "bulk_over_shear_modulus": 5.14, "young_moduli_along_x_y_z_GPa": [28.5, 28.5, 38.0], "linear_compressibilities_along_x_y_z_per_TPa": [4.52, 4.52, 9.56], "longitudinal_sound_speed_km_per_s": 3.26, "transverse_sound_speed_km_per_s": 1.28, "mean_sound_speed_km_per_s": 1.45, "debye_temperature_K": 176, "minimum_lattice_thermal_conductivity_W_per_m_K": 0.53}, "structure": {"cell": {"a": 8.459, "c": 11.563}, "sites": [["Ag", "18b", 0.061, 0.2615, 0], ["N", "6a", 0, 0, 0.068], ["Se", "6a", 0, 0, 0.2173], ["O", "18b", 0.0733, 0.2087, 0.2724]], "relaxed_in": "r²SCAN", "starting_structure": "a measured one from the Crystallography Open Database"}, "ground_state": {"method": "r²SCAN", "program": "dft", "energy_above_hull_meV_per_atom": 327, "magnetic_order": "none"}, "notes_on_the_results": {"notes": ["The crystal is so anisotropic that its polycrystal's shear modulus, and what follows from that, is only a rough guide."]}, "run_times": {"this_property": ["r²SCAN relaxation in a fixed cell for the elastic constants, 5 runs (16 atoms, 256 k-points): from 19 s (3 steps) to 3.5 min (5 steps) on 16 vCPUs (AMD EPYC), summing to 12 min.", "r²SCAN single point for the elastic constants (16 atoms, 256 k-points): 19 s on 4 vCPUs (AMD EPYC).", "Together these used 3.1 vCPU-hours."]}}